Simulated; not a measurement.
{"fragment": "I", "formula": "I", "face": "TiSi(210)", "about": "Part of a network of reactions for the thermal atomic layer deposition of TiSi on itself. The slab was cut from the crystal at rev-vdW-DF2's lattice (a = 6.520, b = 3.632, c = 4.994 Å), and is 8.2 Å thick, with its lowest 56% of atoms held and Si outermost. In rev-vdW-DF2 it had the lowest surface energy of 38 endings of 9 low-index faces that aren't polar, each in its smallest cell, at chemical potentials midway between those of the film's equilibria with its two neighbouring solids. In rev-vdW-DF2's tests of this slab with Cl, CO and an adatom, a finer k-mesh than the energies' moved an energy of adsorption by up to 0.005 eV (0.3%), a wider cell (where the site was the same) by 0.006 eV (0.4%), and more held layers by 0.03 eV (1.6%), where the percentages are of those energies' mean size.", "method": "Plane-wave PAW DFT. rev-vdW-DF2 made the structures and vibrations, from starts that learned potentials proposed, and r²SCAN+rVV10, optB88-vdW and RPBE are single points on those structures. optB88-vdW is close kin to rev-vdW-DF2, so their agreement shows little, and RPBE has no dispersion, so it binds large fragments too weakly. A star marks what is adsorbed. Each fragment is alone in its cell on a clean face, where a film that grows is crowded and rough. Energies are electronic, with no zero-point energy unless they say so. The slab is Ti32Si32, with its lowest 36 atoms held, in a cell of 0.97 nm² by 25 Å, with a dipole correction. Its k-mesh is 2×2 shifted for structures and 3×3 shifted for energies, which are extrapolated from a Gaussian smearing of 0.2 eV. Each energy had a search for lower electronic states. rev-vdW-DF2's also tested for a magnet, and the other methods have spin only where it found one. Free molecules and solids were relaxed in rev-vdW-DF2 too, in cells and meshes of their own, and each method has one cutoff for them and the slab. Atoms count as bonded within 1.22 times the sum of their covalent radii plus 0.1 Å, and hollows of different stacking aren't told apart. Wavenumbers are with the slab held still, so by the reduced mass the stretch of a bond to one of its atoms is too low, by up to about half where that atom is much the lighter.", "search": "The learned potential PET-MAD relaxed 32 starts, which were made by docking it at random sites. Another learned potential relaxed 48 more starts. DFT relaxed 5 of the proposed structures.", "known_errors": ["Against 9 binding energies of H, O and small molecules on Ru, Rh and Ir, derived from measurements, the mean absolute error was 0.33 eV (29% of the mean size) in rev-vdW-DF2, 0.49 (43%) in r²SCAN+rVV10, 0.33 (29%) in optB88-vdW and 0.29 (25%) in RPBE. In rev-vdW-DF2, all of them were too strong. RPBE's error is mostly that of NH₃ and two alkanes, which it binds too weakly or not at all. In rev-vdW-DF2, 7 differences between them of over 0.2 eV (0.61 on average) were 25% off, and 100% had the right sign. So rev-vdW-DF2 missed our pass mark (0.2 eV and 25%, with differences under 50% off and 85% right in sign). Trends between faces are barely tested. No measured case had a halogen, a precursor or a large ligand, or was on Mo or a compound.", "A random 75 early fragments were searched again, about three times as hard and from another seed. In rev-vdW-DF2 that found a state over 0.1 eV lower (3% of a mean formation energy) in 6 of them, by at most 0.8 eV. The larger ones among them had had about 50 to 65 starts on PET-MAD, where later ones have 112."], "adsorption_energy_eV": {"reaction": "I(g) → I*", "unpaired_electrons_in_the_gas": 1, "rev-vdW-DF2": -2.72, "r²SCAN+rVV10": -2.7, "optB88-vdW": -2.7, "RPBE": -2.09, "range": "0.63 eV, 25% of their mean size (0.02 eV without RPBE)", "signs": "agree"}, "formation_energy_eV": {"reaction": "HI(g) → I* + 0.5 H2(g)", "rev-vdW-DF2": -1.59, "r²SCAN+rVV10": -1.6, "optB88-vdW": -1.62, "RPBE": -1.06, "range": "0.56 eV, 38% of their mean size (0.03 eV without RPBE)", "signs": "agree"}, "desorption": {"about": "Whole, by detailed balance with an ideal gas, assuming that every collision sticks with no barrier, on 15 sites a nm². It may react sooner. The adsorbate's atoms vibrate harmonically on a rigid slab, with imaginary modes and those under 50 cm⁻¹ raised to that, which understates the entropy of what is loosely bound.", "°C": [200, 300, 400], "rev-vdW-DF2_zero_point_change_on_adsorbing_eV": 0.01, "free_energy_of_adsorption_at_10_Pa_eV": {"rev-vdW-DF2": [-1.74, -1.54, -1.34], "r²SCAN+rVV10": [-1.72, -1.51, -1.31], "optB88-vdW": [-1.72, -1.52, -1.32], "RPBE": [-1.11, -0.91, -0.71]}, "log10_rate_constant_per_s": {"rev-vdW-DF2": [-14.7, -9.7, -6.2], "r²SCAN+rVV10": [-14.4, -9.5, -6.0], "optB88-vdW": [-14.5, -9.6, -6.1], "RPBE": [-8.0, -4.2, -1.5], "range": [6.7, 5.5, 4.7], "range_without_RPBE": [0.3, 0.2, 0.2]}}, "in_rev-vdW-DF2": {"bonded": "I to 2 Ti", "bonds_to_the_slab_Å": {"I1–Ti(s)": [2.83, 3.03]}, "bader_charge_e": -0.48, "work_function_eV": {"clean": 4.59, "with_it": 4.72}, "d_band_centre_of_the_bonded_atoms_when_clean_eV": 1.05, "largest_move_of_a_slab_atom_Å": 0.2, "wavenumbers_cm-1": "35 48 106", "poses_and_their_eV_above_it_on_the_structures_mesh": [["I to 2 Ti", 0.0], ["I to 1 Ti", 0.02], ["I to 1 Si and 2 Ti", 0.04], ["I to 1 Si and 2 Ti", 0.05], ["I to 1 Si and 2 Ti", 0.17]], "structure_Å": "I1 0.00 0.00 1.95; Ti(s) 1.28 -0.40 -0.77; Ti(s) -1.52 0.87 -0.27"}, "run_times": ["a search for a fragment's poses with the learned potential PET-MAD (65 atoms): 29 s on 16 vCPUs (AMD EPYC).", "relaxations with a learned potential, and not DFT (65 atoms): 3 s on one shared H100.", "rev-vdW-DF2 relaxation of a slab, 6 runs (64 to 65 atoms): 48 to 60 s each on 16 vCPUs (Intel Xeon).", "rev-vdW-DF2 single point on a slab, with a search for lower electronic states, 4 runs (64 to 65 atoms): 60 to 479 s each on 16 vCPUs (AMD EPYC, Intel Xeon).", "r²SCAN+rVV10 single point on a slab, with a search for lower electronic states, 2 runs (64 to 65 atoms): 137 to 346 s each on 16 vCPUs (Intel Xeon).", "optB88-vdW single point on a slab, with a search for lower electronic states, 2 runs (64 to 65 atoms): 33 to 72 s each on 16 vCPUs (AMD EPYC, Intel Xeon).", "RPBE single point on a slab, with a search for lower electronic states, 2 runs (64 to 65 atoms): 32 to 34 s each on 16 vCPUs (Intel Xeon).", "rev-vdW-DF2 force constants of an adsorbate by finite differences in the DFT code (65 atoms): 80 s on 16 vCPUs (AMD EPYC)."]}